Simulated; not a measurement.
{"formula": "Cs2U3MoO12", "space_group": "R-3m", "property": "band gap", "method": {"name": "HSE06, without phonons or spin–orbit coupling", "program": "dft", "known_error": "In our one test on a magnet of a 4d or 5d metal HSE06's gap was about 2 eV wider than the measured one, and in 44 magnetic insulators of 3d metals it missed by 0.7 eV on average."}, "notes": ["The least direct gap is taken within one spin.", "Spin–orbit coupling, which is left out, may narrow this gap, as it does those of UO₃'s forms by 0.4 to 1.0 eV (Wei et al., 2025).", "Without it, HSE06's gaps for four of those are 0.3 to 1.3 eV wider than the measured ones.", "An atomic sphere holds only a third to three quarters of a 4d or 5d ion's spin.", "Coordinates of k are in the reciprocal axes of the conventional cell.", "The remaining notes are on the crystal's structure and ground state.", "The gap in r²SCAN+U may be too narrow, but a U on Mo or W can also open a gap in a crystal that is really a metal.", "r²SCAN+U can choose the wrong magnetic order, or give one to a crystal that really has none."], "caution": "Some of these results are doubtful; see the notes after them.", "values": {"band_gap_eV": 1.07, "gap_type": "indirect", "valence_top_at": "Γ", "conduction_bottom_at": "zone-boundary point k = (0, 0.5, 1)", "least_direct_gap_eV": 1.45, "least_direct_gap_at": "Γ", "band_gap_with_spin_orbit_eV": null, "sizes_of_the_largest_moments_within_atomic_spheres_μB": {"Mo": 1.0}}, "structure": {"cell": {"a": 7.897, "c": 18.353}, "sites": [["Cs", "6c", 0, 0, 0.372], ["U", "9d", 0.5, 0, 0.5], ["Mo", "3a", 0, 0, 0], ["O", "18h", 0.1204, 0.8796, 0.9371], ["O", "18h", 0.127, 0.873, 0.1934]], "relaxed_in": "r²SCAN+U (U = 1 eV on uranium and 2.7 eV on Mo)", "starting_structure": "a calculated one from the Alexandria database"}, "ground_state": {"method": "r²SCAN+U", "program": "dft", "energy_above_hull_meV_per_atom": 67, "band_gap_eV": 0.85, "band_gap_with_spin_orbit_eV": 0.63, "magnetic_order": "ferromagnetic"}, "notes_on_the_results": {"notes": ["Both edges belong to the majority spin.", "HSE06 can hold up moments and open a false gap in a compound of a 4d or 5d metal that is really a metal, as many ruthenates and molybdates are.", "HSE06 with spin–orbit coupling isn't set up here for magnets. The change that the coupling makes in r²SCAN+U would leave a gap of 0.85 eV, but what it does to this partly filled shell there needn't hold in HSE06."]}, "run_times": {"this_property": ["HSE06 single point with band energies, 3 runs (18 atoms, 3×3×3 k-mesh, spin-polarised): from 2.6 min (bands at 3 k-points) to 3.3 min (bands at 1 k-point) on 16 vCPUs, summing to 8.8 min.", "PBEsol+U single point, 3 runs (18 atoms, 2×2×2 k-mesh, spin-polarised): 16 to 45 s each on 4 vCPUs (AMD EPYC), summing to 78 s.", "PBEsol+U search for the lowest filling of the orbitals (18 atoms, 2×2×2 k-mesh, spin-polarised, light settings): 90 s on 4 vCPUs (AMD EPYC).", "Together these used 2.5 vCPU-hours."]}}